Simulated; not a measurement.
{"formula": "CaLaMn2O6", "space_group": "Pmn2_1", "property": "band gap", "method": {"name": "HSE06, without phonons or spin–orbit coupling", "program": "dft", "known_error": "In our tests HSE06 and r²SCAN disagreed on which magnets are half-metals, as on Co₂MnSi and Co₂FeSi, and we have no test of one spin's gap against measurement."}, "notes": ["HSE06 exaggerates a metal's splitting of the spins, and can make a half-metal of one that really has no such gap, or no moments.", "The calculation keeps the crystal's symmetry, so it could miss a gap that needs orbitals or charges to order, or atoms to pair.", "The remaining notes are on the crystal's structure and ground state.", "r²SCAN+U can choose the wrong magnetic order, or give one to a crystal that really has none."], "caution": "The crystal's structure or ground state is in some doubt; see the notes after the results.", "structure": {"cell": {"a": 7.64, "b": 5.427, "c": 5.423}, "sites": [["Ca", "2a", 0, 0.216, 0], ["La", "2a", 0, 0.729, 0.4889], ["Mn", "4b", 0.2495, 0.2507, 0.4926], ["O", "2a", 0, 0.2586, 0.563], ["O", "2a", 0, 0.7632, 0.9339], ["O", "4b", 0.2131, 0.4682, 0.211], ["O", "4b", 0.2188, 0.9743, 0.2678]], "relaxed_in": "r²SCAN+U (U = 1.7 eV on Mn)", "starting_structure": "a calculated one from the Alexandria database"}, "values": {"band_gap_eV": 0.0, "gap_of_one_spin_eV": 4.41, "sizes_of_the_largest_moments_within_atomic_spheres_μB": {"Mn": 3.13}}, "measured": ["Measured on La0.5Ca0.5MnO3 (alloy, Pnma): ordered moment 3.83 μB (for Mn, 100 K, arrested ferromagnetic phase, cooled in 7 T, warmed in 3 T, neutron diffraction).", "Measured on La0.5Ca0.5MnO3 (alloy, Pnma): ordered moment 4.16 μB (for Mn, 9 K, kinetically arrested ferromagnetic phase, field-cooled in 7 T, neutron diffraction)."], "ground_state": {"method": "r²SCAN+U", "program": "dft", "energy_above_hull_meV_per_atom": 0, "band_gap_eV": 0.0, "magnetic_order": "ferromagnetic"}, "notes_on_the_results": {"notes": ["It is a half-metal in HSE06: the minority spin has a gap of 4.41 eV, with the Fermi level about 2.2 eV above the gap's lower edge.", "In r²SCAN+U it is a half-metal too.", "The remaining notes are on the crystal's structure and ground state.", "The crystal comes out as a metal with its U, which suits insulators: a U favours moments, and an order of charges or orbitals that would open a gap can be missed."]}, "run_times": {"this_property": ["HSE06 single point with band energies, 2 runs (20 atoms, 64 k-points, bands at 6 k-points, spin-polarised): 2.0 to 2.1 min each on 16 vCPUs (AMD EPYC).", "PBEsol+U single point, 6 runs (20 atoms, 18 k-points, spin-polarised): 11 to 16 s each on 4 vCPUs (AMD EPYC), summing to 83 s.", "PBEsol+U search for the lowest filling of the orbitals (20 atoms, 18 k-points, spin-polarised, light settings): 2.2 min on 4 vCPUs (AMD EPYC).", "Together these used 80 vCPU-minutes."]}}